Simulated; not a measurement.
{"formula": "YScRu4", "space_group": "F-43m", "property": "optical response and colour of a metal", "method": {"name": "r²SCAN", "program": "dft", "known_error": "In our tests on 21 metals, its reflectance near 633 nm missed the measured one by 4 percentage points in the median, but by 19 to 28 in copper, TiN and AuAl₂, and in an earlier test by 38 in VN."}, "notes": ["The spectrum is that of independent particles, without local fields or spin–orbit coupling. The free electrons' damping isn't calculated, but taken as 0.1 eV. The transitions between bands are smeared by 0.1 eV, and their lifetimes, which would smooth peaks and dips, are left out.", "A reflectance is a flat surface's at normal incidence, and the colour is that of its mirror reflection in daylight. They and ε are means over polarisations. The film is free-standing and has that mean ε, and the sunlight is AM1.5G. The sphere is far smaller than the wavelength, and a value for a range is a mean over photon energy.", "These are the figures of the magnetic order that is given, and can change much with that order. The plasma energy and colour can be far off if the moments are false.", "The lowest plasmon is taken as the first energy at which ε₁ rises through zero with an ε₂ under 2, or under 5 if that zero is sharp. The strongest peak of energy loss can lie far higher. Over 8 eV ε₁ often grazes zero, so the plasmon can be many eV wide, and another zero could have counted. Its energy hasn't been tested against measurement."], "caution": "The crystal's structure or ground state is in some doubt; see the notes after the results.", "values": {"unscreened_plasma_energy_of_free_electrons_eV": 4.08, "lowest_plasmon_eV": 10.27, "interband_onset_eV": null, "reflectance_percent": {"450 nm": 75, "550 nm": 75, "633 nm": 77, "650 nm": 76}, "permittivity_at_633_nm": {"ε1": -28, "ε2": 53}, "interband_ε2": {"0.5 eV": 78, "0.75 eV": 68, "1 eV": 54, "1.25 eV": 52, "1.5 eV": 55, "2 eV": 47, "3 eV": 12, "5 eV": 7.6}, "plasmonic_quality_−ε1/ε2_at_633_nm": 0.53, "colour_CIELAB": {"L*": 90, "a*": 0, "b*": 1, "C*": 1}, "sunlight_absorbed_by_an_opaque_piece_percent": 29, "daylight_through_a_10_nm_film_percent": 9, "absorption_of_a_small_sphere_in_water_um2_per_um3": {"400 to 700 nm": 8.7, "700 to 1350 nm": 2.3}, "mean_interband_ε2_from_800_to_2500_nm": 59}, "structure": {"cell": {"a": 7.407}, "sites": [["Y", "4a", 0, 0, 0], ["Sc", "4c", 0.25, 0.25, 0.25], ["Ru", "16e", 0.6246, 0.6246, 0.6246]], "relaxed_in": "r²SCAN", "starting_structure": "a calculated one from the Alexandria database"}, "ground_state": {"method": "r²SCAN", "program": "dft", "energy_above_hull_meV_per_atom": 48, "magnetic_order": "ferromagnetic", "kind_of_order_is_decided_in_this_method": false}, "notes_on_the_results": {"notes": ["The mean ε₁ first rises through zero at 0.60 eV, but with an ε₂ of 80 that is too damped to count as a plasmon. The lowest zero that is sharp, or has little loss, is the plasmon at 10.27 eV.", "Up to 8 eV, the mean ε₂ of the transitions between bands has a local peak of 72 at 1.7 eV. It is already over 1 at 0.3 eV, the lowest energy that is looked at, so no onset is given. A clear window, in which it stays under 1 just above the plasmon, is looked for only where the plasmon lies under 5 eV.", "The absorption of a small sphere of it in water has no strong, clear peak between 0.5 and 5 eV, but rises to 70 μm² per μm³ by 5 eV. The sphere's plasmon needs ε₁ near −3.5 and a small ε₂.", "The remaining notes are on the crystal's structure and ground state.", "The magnetic order is undecided, since the lowest states are too close to rank with confidence. DFT often gives a metal weak moments that the real one lacks, so this one's may not be real."]}, "run_times": {"this_property": ["r²SCAN single point with independent-particle optics (6 atoms, 1,024 k-points, 106 bands, k·p interpolation between the k-points, spin-polarised): 1.8 min on 4 vCPUs (AMD EPYC)."]}}